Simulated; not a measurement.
{"formula": "Fr4HBr3", "space_group": "Cmmm", "property": "spin–orbit splittings at the band edges", "method": {"name": "r²SCAN with spin–orbit coupling", "program": "dft", "known_error": "In our tests on 11 semiconductors with no atom heavier than tellurium, r²SCAN's split-off energies were typically 5% under the measured ones (in Carrier and Wei, arXiv:cond-mat/0403409), while its gaps are usually too narrow, and its spin splittings have had only one test against measurement (Sakano et al., arXiv:1205.3005)."}, "notes": ["The bands, and so the gap, were made self-consistent with spin–orbit coupling, with no atom moved.", "The crystal has an inversion, which with time reversal keeps every level twofold, so no band's spins are split.", "Coordinates of k are in the reciprocal axes of the conventional cell.", "The remaining notes are on the crystal's structure and ground state.", "Nearly all the compounds of Fr from which the hull is built are copies of like elements' compounds, so a missing competing phase is likelier than usual.", "The gap in r²SCAN+rVV10 is typically 20 to 30% too narrow, by our tests."], "values": {"r²SCAN_gap_without_the_coupling_eV": 3.24, "r²SCAN_gap_with_the_coupling_eV": 3.22, "valence_top_at": "zone-boundary point k = (0.5, 0.5, 0.5)", "conduction_bottom_at": "Γ", "valence_spin_splitting_meV": 0, "valence_spin_splitting_coefficient_α_eV_Å": 0, "conduction_spin_splitting_meV": 0, "conduction_spin_splitting_coefficient_α_eV_Å": 0}, "structure": {"cell": {"a": 10.202, "b": 14.379, "c": 5.083}, "sites": [["Fr", "4g", 0.2688, 0, 0], ["Fr", "4j", 0, 0.2631, 0.5], ["H", "2c", 0.5, 0, 0.5], ["Br", "2d", 0, 0, 0.5], ["Br", "4e", 0.25, 0.25, 0]], "relaxed_in": "r²SCAN+rVV10", "starting_structure": "a guess, made by putting other elements into another crystal's structure, with its cell estimated from like compounds, by learned potentials and a fit to DFT's volumes"}, "ground_state": {"method": "r²SCAN+rVV10", "program": "dft", "energy_above_hull_meV_per_atom": 62, "magnetic_order": "none"}, "notes_on_the_results": {"notes": ["Without the coupling, neither edge is a threefold level that lies clear of the other bands, so no split-off energy is given."]}, "run_times": {"this_property": ["r²SCAN single point, 2 runs (8 atoms): 16 s (32 k-points) and 23 s (120 k-points) on 4 vCPUs (Intel Xeon).", "r²SCAN single point with band energies, 2 runs (8 atoms, 32 k-points): 15 s (bands at 15 k-points) and 21 s (bands at 34 k-points) on 4 vCPUs (Intel Xeon).", "r²SCAN+SOC single point with band energies (8 atoms, 32 k-points, with a search for the band edges over many further k-points): 5.1 min on 16 vCPUs (Intel Xeon).", "Together these used 86 vCPU-minutes."]}}